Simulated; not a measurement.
{"formula": "Ca2Pd5Au5", "space_group": "Pmmm", "property": "plasma frequency and Fermi velocity", "method": {"name": "r²SCAN", "program": "The DFT code and BoltzTraP2 26.3.1", "known_error": "In our tests on 28 metals, its plasma frequencies missed the measured ones by 13% in the median and were mostly too high, most of all in the magnets Fe and FeSn, at 1.7 and 2.6 times the measured."}, "notes": ["BoltzTraP2 interpolated the bands from 1034 irreducible k-points. The sums over the Fermi surface are at 300 K, without spin–orbit coupling. The plasma frequency is Drude's, unscreened. All electrons are taken to have one mean free path λ, which isn't calculated. Correlations that make electrons heavier are left out."], "structure": {"cell": {"a": 4.514, "b": 5.418, "c": 9.44}, "sites": [["Ca", "1a", 0, 0, 0], ["Ca", "1g", 0, 0.5, 0.5], ["Pd", "1d", 0.5, 0, 0.5], ["Pd", "4v", 0.5, 0.2494, 0.2518], ["Au", "1f", 0.5, 0.5, 0], ["Au", "2q", 0, 0, 0.3336], ["Au", "2r", 0, 0.5, 0.1745]], "relaxed_in": "r²SCAN", "starting_structure": "a calculated one from the Alexandria database"}, "values": {"plasma_frequency_eV": 4.23, "rms_fermi_velocity_1e5_m_per_s": 6.13, "resistivity_times_mean_free_path_1e-16_ohm_m2": 18.4, "lowest_plasma_frequency_eV": 3.54, "highest_plasma_frequency_eV": 5.28, "resistivity_times_mean_free_path_along_best_axis_1e-16_ohm_m2": 14.1, "resistivity_times_mean_free_path_along_worst_axis_1e-16_ohm_m2": 22.7}, "ground_state": {"method": "r²SCAN", "program": "dft", "energy_above_hull_meV_per_atom": 0, "magnetic_order": "none"}, "notes_on_the_results": {"notes": ["The plasma frequency is 5.28 eV along a, 3.66 along c and 3.54 along b, with a root mean square of 4.23. On their own k-mesh, these sums have 0.35 states per eV and atom at the Fermi level.", "The resistivity times λ is 14.1 × 10⁻¹⁶ Ω m² along a, 20.8 along c and 22.7 along b, with a harmonic mean of 18.4."]}, "run_times": {"this_property": ["r²SCAN single point with band energies, 8 runs (12 atoms, 180 k-points): from 13 s (bands at 69 k-points) to 33 s (bands at 320 k-points) on 16 vCPUs (AMD EPYC), summing to 3.2 min.", "BoltzTraP2, band interpolation and Boltzmann transport, 4 runs (12 atoms, 8 bands): from 5 s (69 irreducible k-points) to 10 s (1,034 irreducible k-points) on 4 vCPUs (AMD EPYC), summing to 28 s.", "Together these used 53 vCPU-minutes."]}}